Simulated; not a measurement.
{"formula": "NiAg2Zn3", "space_group": "Cmmm", "property": "relaxed structure and formation energy", "method": {"name": "r²SCAN", "program": "dft", "known_error": "On alloys and other crystals with few anions or none in our tests, it missed measured formation enthalpies by 0.05 eV per atom and volumes by 1.5% on average. Its competing phases and elements may have used any of our builds. Put on one zero, their energies agreed within 0.13 meV per atom in nine of ten, but about one magnetic run in fifty ended in another state."}, "notes": ["A learned potential took the relaxation's first steps, and DFT finished it. No distortion of lower symmetry was looked for, except any that an order of spins or orbitals brings, so the crystal may be unstable against one.", "The hull is built from a list of measured and predicted phases of these elements, in the same method. Most of those were relaxed by a learned potential and then loosely by DFT, which in a few left the potential's cell as it was.", "In our tests the cohesive energies of 22 transition metals missed by 0.4 eV per atom on average, and a compound carries its elements' errors in proportion.", "The states at the Fermi level are averaged over about 0.1 eV.", "A label such as Ag1 counts that element's sites, in the structure's order.", "The formation energy is relative to ferromagnetic fcc Ni, fcc Ag and hcp Zn.", "Our list of phases has no other structure of this formula, so none was compared."], "structure": {"cell": {"a": 4.236, "b": 12.775, "c": 6.304}, "sites": [["Ni", "4i", 0, 0.3416, 0], ["Ag", "2a", 0, 0, 0], ["Ag", "2d", 0, 0, 0.5], ["Ag", "4j", 0, 0.3358, 0.5], ["Zn", "4l", 0, 0.5, 0.2355], ["Zn", "8n", 0, 0.1784, 0.2164]], "relaxed_in": "r²SCAN", "before_relaxation": {"source": "a calculated one from the Alexandria database", "space_group": "Cmmm", "cell": {"a": 4.087, "b": 12.472, "c": 7.024}, "sites": [["Ni", "4i", 0, 0.338, 0], ["Ag", "2a", 0, 0, 0], ["Ag", "2d", 0, 0, 0.5], ["Ag", "4j", 0, 0.3347, 0.5], ["Zn", "4l", 0, 0.5, 0.237], ["Zn", "8n", 0, 0.1766, 0.2199]]}}, "values": {"formation_energy_eV_per_atom": -0.077, "energy_above_hull_meV_per_atom": 59, "cohesive_energy_eV_per_atom": 2.54, "band_gap_eV": 0.0, "states_at_fermi_level_per_eV_per_atom": 0.34, "unenhanced_sommerfeld_coefficient_mJ_per_K2_per_mol_of_atoms": 0.8, "density_g_per_cm3": 9.16, "volume_Å3_per_atom": 14.21, "magnetic_order": "none", "dimensions_of_bonding": 3, "is_polar": false, "nearest_neighbours_Å": {"Ni–Zn": 2.49, "Ag–Zn": 2.59}, "neighbours": {"Ni": "8 Zn (2 at 2.49, 2 at 2.51 and 4 at 2.53 Å) and 2 Ag at 2.93 Å", "Ag1": "8 Zn (4 at 2.59 and 4 at 2.66 Å), 4 Ni at 2.93 Å and 2 Ag at 3.15 Å", "Ag2": "8 Zn (4 at 2.70 and 4 at 2.90 Å) and 6 Ag (4 at 2.98 and 2 at 3.15 Å)", "Ag3": "8 Zn (2 at 2.68, 2 at 2.69 and 4 at 2.78 Å) and 4 Ag (2 at 2.98 and 2 at 3.05 Å)", "Zn1": "2 Ni at 2.51 Å and 6 Ag (2 at 2.59, 2 at 2.68 and 2 at 2.70 Å)", "Zn2": "3 Ni (1 at 2.49 and 2 at 2.53 Å), 5 Ag at 2.66 to 2.90 Å and 3 Zn (1 at 2.73 and 2 at 2.80 Å)"}, "shortest_distances_of_other_pairs_Å": {"Ni–Ni": 3.16}, "lowest_mixture_of_other_formulas": [{"formula": "Ni16Zn53", "space_group": "Cmce", "share_of_atoms": 0.622, "formation_energy_eV_per_atom": -0.201, "structure_is_from": "the Materials Project"}, {"formula": "Ag", "share_of_atoms": 0.333}, {"formula": "NiZn", "space_group": "P4/mmm", "share_of_atoms": 0.045, "formation_energy_eV_per_atom": -0.254, "structure_is_from": "the Materials Project"}], "energy_above_that_mixture_meV_per_atom": 59}, "notes_on_the_results": {"notes": ["No lower state came from starting with parallel or opposed spins."]}, "run_times": {"relaxation_and_ground_state": ["The learned potential PET-OMat, first guess at the structure, which DFT may not use (12 atoms): 7 s on 4 vCPUs (AMD EPYC).", "r²SCAN single point, 7 runs (12 atoms): from 15 s to 44 s (both of those: 192 k-points, spin-polarised, light settings) on 4 vCPUs (Intel Xeon), summing to 3.6 min.", "r²SCAN single point, 4 runs (24 atoms, 96 k-points, spin-polarised, light settings): 10 to 23 s each on 16 vCPUs, summing to 68 s.", "r²SCAN relaxation, 2 runs (12 atoms): 7 s (216 k-points, 7 steps) and 50 s (480 k-points, 10 steps) on 16 vCPUs.", "r²SCAN single point with band energies (12 atoms, 270 k-points, bands at 220 k-points): 16 s on 16 vCPUs (Intel Xeon).", "Together these used 52 vCPU-minutes."]}}